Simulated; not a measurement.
{"formula": "SrC2O2N2", "space_group": "R3c", "property": "point defect", "of": {"defect": "N vacancy", "site": ["N", "18b", 0.0442, 0.1306, 0.3827]}, "method": {"name": "DD-RSH-CAM supercell at one k-point, with the atoms held where r²SCAN left them after a search in PBEsol, and corrected for its size", "program": "VASP 6.6.1, with our DFT code for the band gap and the permittivities, and pydefect 0.10.1 for the correction", "known_error": "Seven anion vacancies' levels were 0.2 eV from measured ones on average."}, "notes": ["Only the nearest neighbours are listed, so longer bonds may be left out.", "In our tests on nine oxides of Zn, Cd or main-group metals, DD-RSH-CAM's gap was always wider than the measured one, by 0.7 eV on average. So this gap may be too wide, and levels may lie nearer one edge or both than is given.", "The remaining notes are on the crystal's structure and ground state.", "The gap in r²SCAN is typically 20 to 30% too narrow, by our tests."], "caution": "Some of these results are doubtful; see the notes after them.", "structure": {"cell": {"a": 11.914, "c": 12.56}, "sites": [["Sr", "18b", 0.0049, 0.3573, 0], ["C", "18b", 0.1204, 0.022, 0.1416], ["C", "18b", 0.1263, 0.0423, 0.8811], ["O", "18b", 0.141, 0.4278, 0.8132], ["O", "18b", 0.1704, 0.4175, 0.5421], ["N", "18b", 0.023, 0.1247, 0.6405], ["N", "18b", 0.0442, 0.1306, 0.3827]], "relaxed_in": "r²SCAN", "starting_structure": "a measured one from the Crystallography Open Database"}, "values": {"host_band_gap_eV": 7.28, "stable_charges": [1, 0, -1], "transition_levels": [{"charges": "+1/0", "above_valence_band_eV": 4.12, "below_conduction_band_eV": 3.16}, {"charges": "0/-1", "above_valence_band_eV": 5.51, "below_conduction_band_eV": 1.77}]}, "ground_state": {"method": "r²SCAN", "program": "our DFT code", "energy_above_hull_meV_per_atom": 0, "magnetic_order": "none"}, "notes_on_the_results": {"notes": ["Charges from +3 to −1 were calculated, in a supercell of 84 atoms whose images lie 10.8 Å apart. There, at one mean-value k-point, away from Γ, VASP relaxed 13 defect structures with PBEsol, and then, with r²SCAN, the best at each charge that the defect held. A relaxation stops, often at its first step in the second functional, once it is predicted to gain under 4 meV more in the first or 8 meV in the second, and that gain is counted. One that runs out of steps may have up to 50 meV left. The size correction (after Kumagai and Oba) uses a static permittivity of 8.8 to 8.9 by axis. Of two sites it is on the one that is lowest at a charge of +3, by 0.14 eV in PBEsol. Its other charges were started only there, and on another site its levels may differ.", "VASP then ran DD-RSH-CAM on three of the defect's structures and on the perfect cell, with the atoms held. Those are the states that were stable in r²SCAN or might become so, and the hybrid hasn't tested any other charge. The valence-band top is the perfect cell's highest level, moved by r²SCAN's step from its k-point to the true top, and the gap of 7.3 eV is DD-RSH-CAM's by our DFT code. DD-RSH-CAM's share of exact exchange falls from 100% at short range to 33% at long range, which is the inverse of the crystal's electronic permittivity, and is half way between at 0.3 Å.", "As the Fermi level rises through the gap, the defect's charge goes from +1 to 0, then −1. (+1/0) lies 4.12 eV above the valence-band top and 3.16 eV below the conduction-band bottom. (0/−1) lies 5.51 eV above the valence-band top and 1.77 eV below the conduction-band bottom.", "Counting from the valence-band top, the study from r²SCAN's energies, in HSE06's gap of 5.4 eV, has (+1/0) at 2.93 eV; (0/−1) at 4.25 eV. That puts (+1/0) 2.45 eV and (0/−1) 1.13 eV below HSE06's conduction-band bottom.", "At a charge of +1, one O atom nearby moves 1.4 Å towards the site, and then has 1 C at 1.25 Å. At a charge of 0, with one unpaired electron and 86% of the atoms' spin on three C and three O, one O atom nearby moves 1.4 Å towards the site, and then has 1 C at 1.29 Å. At a charge of −1, one O atom nearby moves 1.2 Å towards the site, and then has 1 C at 1.35 Å, while one other O atom moves 0.6 Å towards the site.", "At a charge of +1, DD-RSH-CAM leaves a force of 0.9 eV/Å, net of any in the perfect cell, on an atom, so that state might gain up to some tenths of an eV by relaxing."]}, "run_times": {"this_property": ["Our DFT code, r²SCAN DFPT permittivity and Born charges with their ground state (42 atoms, 3×3×3 k-mesh, further k-points of its own for the field's response): 27 s on 16 vCPUs (AMD EPYC).", "Our DFT code, RPA@r²SCAN dielectric matrix at one q-point with its ground state (42 atoms, 1 k-point, 2,147 empty bands, 100 eV screening cutoff): 67 s on 16 vCPUs (AMD EPYC).", "Our DFT code, DD-RSH-CAM single point (42 atoms, 3×3×3 k-mesh): 2.0 min on 16 vCPUs (AMD EPYC).", "Our DFT code, DD-RSH-CAM's screened stand-in single point with band energies (42 atoms, 3×3×3 k-mesh, bands at 1 k-point): 3.0 min on 16 vCPUs (AMD EPYC).", "Our DFT code, r²SCAN single point (42 atoms, 3×3×3 k-mesh): 23 s on 4 vCPUs (Intel Xeon 6975P-C).", "Our DFT code, HSE06 single point with band energies (42 atoms, 3×3×3 k-mesh, bands at 1 k-point): 2.4 min on 16 vCPUs (AMD EPYC).", "Our DFT code, r²SCAN single point with band energies (42 atoms, 54 k-points, bands at 4 k-points): 15 s on 16 vCPUs (AMD EPYC).", "Our DFT code, r²SCAN DFPT Γ-point phonons, permittivity and Born charges with their ground state (42 atoms, 3×3×3 k-mesh, further k-points of its own for the field's response): 3.0 min on 16 vCPUs (AMD EPYC).", "pydefect, finite-size charge corrections, 14 runs: 2 to 3 s each on 4 vCPUs, summing to 30 s.", "Its runs, timed or not, include those on the perfect crystal, and the semilocal search for the defect's structures."]}}